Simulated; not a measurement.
{"formula": "LaCoN", "space_group": "P4_2/mmc", "property": "electric field gradients and quadrupole couplings", "method": {"name": "r²SCAN", "program": "dft", "known_error": "In our tests on 74 crystals, none a known magnet or with a U, 83 quadrupole couplings lay typically 10% from the measured ones, but small ones can be far off, and in four salts with nearly degenerate d orbitals Fe's Mössbauer splittings were mostly 1.6 to 3 times too large."}, "notes": ["The gradients are for atoms at rest. Vzz is the tensor's principal value of largest size. A coupling is the size of eQVzz/h, for the isotope's tabulated quadrupole moment Q (Stone, IAEA, INDC(NDS)-0833, 2021).", "The gradients are those of the magnetic state, whose order, uneven filling of the orbitals or slight distortion can give a site a gradient or an asymmetry that the structure's symmetry forbids. Where it makes a site's atoms differ, the largest is given. An NQR line leaves out the hyperfine field of that order, which would split it.", "The remaining notes are on the crystal's structure and ground state.", "r²SCAN can give a metal moments that are too large, or that the real one lacks, and can choose the wrong order.", "r²SCAN puts the magnetic metals Cr, Fe and Co too low in energy beside many of their compounds, so this crystal's energy above the hull may be too high."], "caution": "Some of these results are doubtful; see the notes after them.", "structure": {"cell": {"a": 3.656, "c": 7.468}, "sites": [["La", "2e", 0, 0, 0.25], ["Co", "2b", 0.5, 0.5, 0], ["N", "2c", 0, 0.5, 0]], "relaxed_in": "r²SCAN", "starting_structure": "a calculated one from the Alexandria database"}, "values": {"sites": {"La": {"Vzz_1e21_V_per_m2": -14.1, "asymmetry": 0.0, "isotope": "139La", "quadrupole_coupling_size_MHz": 70.1, "highest_NQR_line_MHz": 15.0}, "Co": {"Vzz_1e21_V_per_m2": -8.02, "asymmetry": 0.39, "Vzz_axis": "at right angles to c (towards a neighbouring N)", "isotope": "59Co", "quadrupole_coupling_size_MHz": 81.5, "highest_NQR_line_MHz": 17.2}, "N": {"Vzz_1e21_V_per_m2": 0.64, "asymmetry": 0.46, "isotope": "14N", "quadrupole_coupling_size_MHz": 0.314, "highest_NQR_line_MHz": 0.272}}}, "ground_state": {"method": "r²SCAN", "program": "dft", "energy_above_hull_meV_per_atom": 172, "magnetic_order": "antiferromagnetic"}, "notes_on_the_results": {"notes": ["By Löwdin's projections, Co's d orbitals hold 7.70 electrons, and dxy + dx²−y² − (dxz + dyz)/2 − dz² is +0.47, with z along the axis of Vzz. These counts move charge from anions to cations, so they compare only between sites with like neighbours, and to about 0.03 electron. A positive imbalance makes Vzz more positive, but uneven p orbitals, which aren't counted, often outweigh it.", "At La and N, a coarser mesh of k-points may change the gradient by up to a quarter, or by 0.04 × 10²¹ V/m² where it is small.", "The remaining notes are on the crystal's structure and ground state.", "In its magnetic order, a distortion shifts atoms by up to 0.02 Å, which is averaged out in the structure that is given."]}, "run_times": {"this_property": ["r²SCAN single point with electric field gradients, 2 runs (12 atoms, spin-polarised): 27 s (484 k-points) and 35 s (864 k-points) on 16 vCPUs (AMD EPYC).", "r²SCAN single point (12 atoms, 484 k-points, spin-polarised): 34 s on 16 vCPUs (AMD EPYC).", "Together these used 26 vCPU-minutes."]}}